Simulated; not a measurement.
{"formula": "CaGe2S4", "space_group": "Pnma", "property": "Bader charges", "method": {"name": "r²SCAN, with Bader's analysis of the density", "program": "our DFT code", "known_error": "In our tests on over 100 crystals, our DFT code's and VASP's mean charges of an element differed by 0.01 e in the median, and by about 0.3 e at most, in perchlorates, where our DFT code's match a calculation with all the electrons."}, "notes": ["Sites are numbered by element in the order of the structure's list, and are given only where an element's atoms differ by 0.05 e or more.", "A Bader charge is not an oxidation state: in a salt it's usually smaller, and in an alloy it also counts how the atoms share the space.", "Our own script averages the atoms' charges, and gives any maximum of the density on a bond between two like atoms of a non-metal or metalloid to those atoms.", "The remaining notes are on the crystal's structure and ground state.", "The gap in r²SCAN is typically 20 to 30% too narrow, by our tests."], "values": {"mean_charges_e": {"Ca": 1.55, "Ge": 1.2, "S": -0.99}, "charges_of_unlike_sites_e": {"Ge1": 0.96, "Ge2": 1.45, "S1": -0.95, "S2": -0.94, "S3": -1.04}, "mean_basin_volumes_Å3": {"Ca": 13.9, "Ge": 15.2, "S": 31.4}}, "structure": {"cell": {"a": 13.712, "b": 7.976, "c": 6.215}, "sites": [["Ca", "4c", 0.2297, 0.25, 0.4836], ["Ge", "4a", 0, 0, 0], ["Ge", "4c", 0.4136, 0.25, 0.9038], ["S", "4c", 0.0624, 0.25, 0.7423], ["S", "4c", 0.4119, 0.25, 0.2574], ["S", "8d", 0.1612, 0.5313, 0.2523]], "relaxed_in": "r²SCAN", "starting_structure": "a calculated one from the Alexandria database"}, "ground_state": {"method": "r²SCAN", "program": "our DFT code", "energy_above_hull_meV_per_atom": 59, "magnetic_order": "none"}, "run_times": {"this_property": ["Our DFT code, r²SCAN single point with Bader charges (28 atoms, 60 k-points): 19 s on 16 vCPUs (AMD EPYC)."]}}